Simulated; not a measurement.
{"formula": "LaZr2Pd9", "space_group": "P4/mmm", "property": "electric field gradients and quadrupole couplings", "method": {"name": "r²SCAN", "program": "our DFT code", "known_error": "In our tests on 74 crystals, 83 quadrupole couplings of various elements lay typically 10% from the measured ones, and within 25% four times in five, though small ones can be far off."}, "notes": ["The gradients are for atoms at rest. Vzz is the tensor's principal value of largest size. A coupling is the size of eQVzz/h, for the isotope's tabulated quadrupole moment Q (Stone, IAEA, INDC(NDS)-0833, 2021). A site's number counts its element's sites in the structure's order."], "caution": "Some of these results are doubtful; see the notes after them.", "values": {"sites": {"La": {"Vzz_1e21_V_per_m2": -1.11, "asymmetry": 0.0, "Vzz_axis": "along c", "isotope": "139La", "quadrupole_coupling_size_MHz": 5.5, "highest_NQR_line_MHz": 1.18}, "Zr": {"Vzz_1e21_V_per_m2": -0.62, "asymmetry": 0.0, "isotope": "91Zr", "quadrupole_coupling_size_MHz": 2.64, "highest_NQR_line_MHz": 0.793}, "Pd1": {"Vzz_1e21_V_per_m2": -13.3, "asymmetry": 0.0, "isotope": "105Pd", "quadrupole_coupling_size_MHz": 213, "highest_NQR_line_MHz": 63.9}, "Pd2": {"Vzz_1e21_V_per_m2": -9.47, "asymmetry": 0.24, "isotope": "105Pd", "quadrupole_coupling_size_MHz": 151, "highest_NQR_line_MHz": 44.8}, "Pd3": {"Vzz_1e21_V_per_m2": -9.14, "asymmetry": 0.0, "isotope": "105Pd", "quadrupole_coupling_size_MHz": 146, "highest_NQR_line_MHz": 43.8}, "Pd4": {"Vzz_1e21_V_per_m2": -11.2, "asymmetry": 0.09, "isotope": "105Pd", "quadrupole_coupling_size_MHz": 178, "highest_NQR_line_MHz": 53.3}}}, "structure": {"cell": {"a": 4.064, "c": 12.205}, "sites": [["La", "1a", 0, 0, 0], ["Zr", "2g", 0, 0, 0.3371], ["Pd", "1c", 0.5, 0.5, 0], ["Pd", "2e", 0, 0.5, 0.5], ["Pd", "2h", 0.5, 0.5, 0.3404], ["Pd", "4i", 0, 0.5, 0.1808]], "relaxed_in": "r²SCAN", "starting_structure": "a calculated one from the Alexandria database"}, "ground_state": {"method": "r²SCAN", "program": "our DFT code", "energy_above_hull_meV_per_atom": 7, "magnetic_order": "none"}, "notes_on_the_results": {"notes": ["At La, a coarser mesh of k-points changes the gradient by 9%.", "The gradient at Pd1, Pd2, Pd3 and Pd4 is what is left of large parts that cancel. In our repeats of gradients over 0.3 × 10²¹ V/m² that passed our other checks, our DFT code's and VASP's sizes differed by over a quarter at 3 of 36 sites of Pd and 12 of 55 of Pt.", "At Zr, Pd1, Pd2, Pd3 and Pd4, a coarser mesh of k-points may change the gradient by up to a quarter, or by 0.04 × 10²¹ V/m² where it is small."]}, "run_times": {"this_property": ["Our DFT code, r²SCAN single point with electric field gradients (12 atoms, 968 k-points): 14 s on 16 vCPUs (AMD EPYC).", "Our DFT code, r²SCAN single point with electric field gradients (12 atoms, 432 k-points): 31 s on 4 vCPUs (AMD EPYC).", "Together these used 5.8 vCPU-minutes."]}}